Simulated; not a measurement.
{"subject": "Ge with Sn on 1.56% of the Ge sites (6.8×10²⁰ cm⁻³)", "series": ["Dopants on 1.56% of the Ge sites of Ge (6.8×10²⁰ cm⁻³)", "Sn in Ge"], "host": {"name": "Ge", "space_group": "Fd-3m", "conventional_vectors_ang": {"a": [5.676, 0.0, 0.0], "b": [0.0, 5.676, 0.0], "c": [0.0, 0.0, 5.676]}, "about": "Its lattice was relaxed beforehand in our DFT code, with r²SCAN. Its conduction edge is taken at L, whose valleys hold nearly all of its electrons, though at this lattice most of these methods put the valley at Γ a little lower.", "conduction_edge_at": "L", "valence_edge_at": "Γ"}, "cell": {"about": "One neutral dopant in a periodic cell with the undoped lattice, so the dopants form an ordered array, all of them substitutional, with no pairs, clusters or compensating defects. It doesn't show whether so much can be dissolved, or how much of it would be active in a real sample. In particular, one neutral dopant can't form a negative DX centre by taking another's electron.", "formula": "Ge63Sn", "nearest_dopants_apart_ang": 11.4, "vectors_ang": [[11.353, 0.0, 0.0], [0.0, 11.353, 0.0], [0.0, 0.0, 11.353]]}, "structure": {"method": "r²SCAN in VASP 6.6.1 (our patched build), on a k-mesh of 3×3×3, through Γ, with our own optimiser. PBEsol first relaxed 6 starts with no symmetry in a cell of 64 atoms: the dopant on its site, with its neighbours moved out or in, with a bond broken in either of two ways, and shaken. r²SCAN then relaxed the lowest few there, each with the symmetry that it nearly had, and the best once more with no symmetry and a bond stretched. A form with less symmetry is taken only if it's lower by about 0.03 eV. In r²SCAN, a dopant whose valence differs from the replaced atom's began with a moment, and unless one is given lost it, or was lower without it. A hybrid's own relaxation, which wasn't run, might trap a carrier that this leaves free.", "site": "Ge site, beside 4 Ge", "point_group": "-43m", "keeps_the_site's_symmetry": true, "dopant's_move_ang": 0.0, "bonds_ang": ["Ge 2.585", "Ge 2.585", "Ge 2.585", "Ge 2.585"], "the_replaced_atom's_bonds_ang": ["Ge 2.458", "Ge 2.458", "Ge 2.458", "Ge 2.458"], "atoms_near_the_dopant_ang": ["Sn 0.000 0.000 0.000", "Ge -1.493 -1.493 -1.492", "Ge -1.493 1.493 1.492", "Ge 1.492 -1.493 1.492", "Ge 1.492 1.493 -1.492", "Ge -0.003 2.861 2.861", "Ge 0.003 2.861 -2.861", "Ge 0.003 -2.861 2.861", "Ge -0.003 -2.861 -2.861", "Ge 2.861 -0.003 2.861", "Ge 2.861 0.003 -2.861", "Ge 2.861 2.861 -0.003", "Ge 2.861 -2.861 0.003", "Ge -2.861 0.003 2.861", "Ge -2.861 -0.003 -2.861", "Ge -2.861 2.861 0.003", "Ge -2.861 -2.861 -0.003"]}, "lattice_strain": {"method": "r²SCAN in VASP 6.6.1 (our patched build): the doped cell's stress, less the undoped cell's and corrected for the plane waves' cutoff and the forces left on its atoms, over the host's stiffness. This is the strain that would free the cell, to first order, averaged over the dopant's orientations. It includes the free carriers' own effect. The bands below are at the undoped lattice, and the gap's further change is the undoped host's under this strain, in r²SCAN.", "known_error": "Against measured lattices, for 17 dopants in Si, Ge, diamond, GaAs, GaSb and two oxides, the median error in the strain over the dopants' density was 0.25 Å³, or 9%, with every sign right, which passed our check. In those oxides, Nb's in SrTiO₃ was 1% too large, and Sn's in In₂O₃ 37% too small. It has no layered host.", "mean_linear_strain_percent": 0.251, "linear_strain_over_the_dopants'_density_ang3": 3.68, "gap's_further_change_eV": -0.026}, "bands": {"method": "Each method is a self-consistent run in VASP 6.6.1 (our patched build) on the structure above, with a Gaussian smearing of 0.08 eV and no spin–orbit coupling. Our own script unfolds its orbitals by projecting them on the host's Bloch states. A doped cell's band edge is where most of the weight of the host's edge state has gone, so the dopant's own states may lie in the gap beyond it. Where the dopant splits degenerate states, an edge or valley is the mean of those that fold onto one k-point of the cell. Changes are from the same cell with no dopant, and an edge's own shift is against the mean potential at the cores of the host's atoms beyond the dopant's neighbours. A share on an atom is that of the weight within all the atoms' spheres. Carriers count as free where over half of their orbital (or 35%, if that gives a whole number of them) lies on the host's few states nearest the edge, or nearly all on its nearest dozen, and the edge itself holds some. Two filled orbitals that share one such state evenly count as one. The plane waves reach 330 eV, with the PAW files Ge_GW and Sn_d. The array folds host states near the conduction edge onto each other, and the dopant's self-consistent potential mixes them. The scattering potential is the root-mean-square matrix element between those that first become nearly level, about 0.02 eV from the edge and 0.96 Å⁻¹ apart, times the cell's volume. Where a second band is nearly level at the same wavevector, the mean includes the element with it too, which may be zero by symmetry. In the Born approximation the rate of scattering between them goes as its square. It isn't a mobility, and says nothing of scattering between other states. It's left out where the dopant mixes them strongly with further levels.", "known_error": "It missed our check on the differences between one host's dopants. In our tests on F in ZnO and Al in Si, a cutoff of 620 eV with finer grids moved the meta-GGAs' change of gap, Fermi level and mass by at most 1%. For Al in 54 atoms of Si, a finer k-mesh moved HSE06's by 3%, 1% and under 1%. The array's shape matters. For 147 dopants in two shapes of cell, scaled to one concentration, r²SCAN's change of gap differed by a median of 0.012 eV (28% of it), and for one in ten by over 0.04 eV, or more than its own size.", "HSE06, a screened hybrid": {"k_mesh": "2×2×2, shifted off Γ", "spin": "It was run without spin.", "outcome": "It gives no free carriers.", "undoped_gap_eV": 0.734, "gap_change_eV": -0.002, "conduction_edge": {"shift_eV": 0.018, "weight_kept_percent": 98, "on_the_dopant_percent": 1.0, "split_between": [{"shift_eV": -0.003, "weight_percent": 74}, {"shift_eV": 0.139, "weight_percent": 17}]}, "valence_edge": {"shift_eV": 0.02, "weight_kept_percent": 99, "on_the_dopant_percent": 2.4}, "gap_between_the_cell's_filled_and_empty_bands_at_the_k_points_run_eV": 0.66, "next_valleys": [{"band": "conduction", "at": "Γ", "from_the_edge_when_undoped_eV": -0.042, "change_eV": 0.015}, {"band": "conduction", "at": "0.81 of the way from Γ to X", "from_the_edge_when_undoped_eV": 0.322, "change_eV": -0.019}], "conduction_band_at_the_level_that_one_electron_for_each_dopant_would_reach": {"slope_over_the_undoped_band's": 1.0, "at_each_pair_of_k_points": [0.99, 1.0, 1.0, 1.0], "with_only_the_seven_nearest_put_down_to_the_array": 0.99, "with_the_array's_own_slowing": 0.99, "weight_kept_percent": 98, "on_the_dopant_percent": 0.8, "mostly_in_its_shell": "s", "on_the_replaced_atom_when_undoped_percent": 1.6}, "scattering_potential_for_electrons_eV_ang3": 60.0, "notes": ["The cell's own gap is narrower than that between these edges, since other states lie between them.", "In this method the undoped conduction band has another state 0.03 eV further into the gap than the edge that is followed, and so a narrower gap than is given."]}, "r²SCAN, a meta-GGA": {"k_mesh": "6×6×6, shifted off Γ", "spin": "It was run without spin.", "outcome": "It gives no free carriers.", "undoped_gap_eV": 0.448, "gap_change_eV": -0.002, "conduction_edge": {"shift_eV": 0.019, "weight_kept_percent": 98, "on_the_dopant_percent": 1.0, "split_between": [{"shift_eV": -0.003, "weight_percent": 74}, {"shift_eV": 0.132, "weight_percent": 18}]}, "valence_edge": {"shift_eV": 0.021, "weight_kept_percent": 99, "on_the_dopant_percent": 2.4}, "gap_between_the_cell's_filled_and_empty_bands_at_the_k_points_run_eV": 0.359, "next_valleys": [{"band": "conduction", "at": "Γ", "from_the_edge_when_undoped_eV": -0.062, "change_eV": 0.015}, {"band": "conduction", "at": "0.81 of the way from Γ to X", "from_the_edge_when_undoped_eV": 0.346, "change_eV": -0.018}], "conduction_band_at_the_level_that_one_electron_for_each_dopant_would_reach": {"slope_over_the_undoped_band's": 1.0, "at_each_pair_of_k_points": [0.99, 1.0, 1.0, 1.0], "with_only_the_seven_nearest_put_down_to_the_array": 0.99, "with_the_array's_own_slowing": 0.99, "weight_kept_percent": 98, "on_the_dopant_percent": 0.8, "mostly_in_its_shell": "s", "on_the_replaced_atom_when_undoped_percent": 1.6}, "scattering_potential_for_electrons_eV_ang3": 59.0, "notes": ["The cell's own gap is narrower than that between these edges, since other states lie between them.", "In this method the undoped conduction band has another state 0.06 eV further into the gap than the edge that is followed, and so a narrower gap than is given."]}, "TASK, a meta-GGA made for band gaps": {"k_mesh": "6×6×6, shifted off Γ", "spin": "It was run without spin.", "outcome": "It gives no free carriers.", "undoped_gap_eV": 0.785, "gap_change_eV": -0.005, "conduction_edge": {"shift_eV": 0.018, "weight_kept_percent": 99, "on_the_dopant_percent": 1.0, "split_between": [{"shift_eV": -0.004, "weight_percent": 74}, {"shift_eV": 0.135, "weight_percent": 19}]}, "valence_edge": {"shift_eV": 0.023, "weight_kept_percent": 99, "on_the_dopant_percent": 2.4}, "gap_between_the_cell's_filled_and_empty_bands_at_the_k_points_run_eV": 0.678, "next_valleys": [{"band": "conduction", "at": "Γ", "from_the_edge_when_undoped_eV": -0.077, "change_eV": 0.017}, {"band": "conduction", "at": "0.81 of the way from Γ to X", "from_the_edge_when_undoped_eV": 0.439, "change_eV": -0.021}], "conduction_band_at_the_level_that_one_electron_for_each_dopant_would_reach": {"slope_over_the_undoped_band's": 1.0, "at_each_pair_of_k_points": [0.99, 1.0, 1.0, 1.0], "with_only_the_seven_nearest_put_down_to_the_array": 0.99, "with_the_array's_own_slowing": 0.99, "weight_kept_percent": 97, "on_the_dopant_percent": 0.8, "mostly_in_its_shell": "s", "on_the_replaced_atom_when_undoped_percent": 1.6}, "scattering_potential_for_electrons_eV_ang3": 63.0, "notes": ["The cell's own gap is narrower than that between these edges, since other states lie between them.", "In this method the undoped conduction band has another state 0.08 eV further into the gap than the edge that is followed, and so a narrower gap than is given."]}, "LAK, a meta-GGA made for gaps and bonding": {"k_mesh": "6×6×6, shifted off Γ", "spin": "It was run without spin.", "outcome": "It gives no free carriers.", "undoped_gap_eV": 0.754, "gap_change_eV": -0.005, "conduction_edge": {"shift_eV": 0.017, "weight_kept_percent": 98, "on_the_dopant_percent": 0.7, "split_between": [{"shift_eV": -0.004, "weight_percent": 85}, {"shift_eV": 0.157, "weight_percent": 13}]}, "valence_edge": {"shift_eV": 0.022, "weight_kept_percent": 99, "on_the_dopant_percent": 2.6}, "gap_between_the_cell's_filled_and_empty_bands_at_the_k_points_run_eV": 0.727, "next_valleys": [{"band": "conduction", "at": "Γ", "from_the_edge_when_undoped_eV": 0.032, "change_eV": 0.01}, {"band": "conduction", "at": "0.81 of the way from Γ to X", "from_the_edge_when_undoped_eV": 0.301, "change_eV": -0.017}], "conduction_band_at_the_level_that_one_electron_for_each_dopant_would_reach": {"slope_over_the_undoped_band's": 1.0, "at_each_pair_of_k_points": [0.99, 1.0, 1.0, 1.0], "with_only_the_seven_nearest_put_down_to_the_array": 0.99, "with_the_array's_own_slowing": 0.98, "weight_kept_percent": 97, "on_the_dopant_percent": 0.8, "mostly_in_its_shell": "s", "on_the_replaced_atom_when_undoped_percent": 1.6}, "scattering_potential_for_electrons_eV_ang3": 58.0}, "agreement": "The methods agree on the number of free carriers. At the undoped lattice the gap changes by no more than 0.01 eV in HSE06, r²SCAN, TASK and LAK."}, "run_times": ["PBEsol relaxation of a doped cell in VASP, 6 runs (64 atoms): 230 to 342 s each on 8 vCPUs (AMD EPYC).", "r²SCAN relaxation of a doped cell in VASP (64 atoms): 286 s on 16 vCPUs (AMD EPYC).", "r²SCAN relaxation of a doped cell in VASP (64 atoms): 527 s on 32 vCPUs (AMD EPYC).", "r²SCAN stress of the doped cell in VASP (64 atoms): 811 s on 16 vCPUs (AMD EPYC).", "r²SCAN stress of the undoped cell in VASP (64 atoms): 479 s on 16 vCPUs (AMD EPYC).", "r²SCAN bands of the doped cell in VASP (64 atoms): 365 s on 32 vCPUs (AMD EPYC).", "r²SCAN bands of the undoped cell in VASP (64 atoms): 293 s on 32 vCPUs (AMD EPYC).", "TASK bands of the doped cell in VASP (64 atoms): 300 s on 32 vCPUs (Intel Xeon).", "TASK bands of the undoped cell in VASP (64 atoms): 286 s on 32 vCPUs (AMD EPYC).", "LAK bands of the doped cell in VASP (64 atoms): 362 s on 32 vCPUs (AMD EPYC).", "LAK bands of the undoped cell in VASP (64 atoms): 278 s on 32 vCPUs (Intel Xeon).", "HSE06 bands of the doped cell in VASP (64 atoms): 1,418 s on 32 vCPUs (Intel Xeon).", "HSE06 bands of the undoped cell in VASP (64 atoms): 974 s on 32 vCPUs (AMD EPYC)."]}